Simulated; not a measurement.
{"formula": "InTe3", "space_group": "Cmcm", "property": "relaxed structure and formation energy", "method": {"name": "r²SCAN+rVV10", "program": "dft", "known_error": "On layered crystals in our tests, it missed measured formation enthalpies by 0.08 eV per atom and volumes by 1.9% on average. Its competing phases and elements may have used any of our builds. Put on one zero, their energies agreed within 0.13 meV per atom in nine of ten, but about one magnetic run in fifty ended in another state."}, "notes": ["The values with spin–orbit coupling rest on a further run, with no atom moved. All the others leave it out.", "The hull is built from a list of measured and predicted phases of these elements, in the same method. Most of those were relaxed by a learned potential and then loosely by DFT, which in a few left the potential's cell as it was.", "The states at the Fermi level are averaged over about 0.1 eV.", "A label such as Te1 counts that element's sites, in the structure's order.", "The formation energy is relative to fcc In and trigonal Te.", "Our list of phases has no other structure of this formula, so none was compared."], "values": {"formation_energy_eV_per_atom": -0.191, "energy_above_hull_meV_per_atom": 79, "cohesive_energy_eV_per_atom": 2.73, "band_gap_eV": 0.0, "states_at_fermi_level_per_eV_per_atom": 0.35, "unenhanced_sommerfeld_coefficient_mJ_per_K2_per_mol_of_atoms": 0.82, "density_g_per_cm3": 6.73, "volume_Å3_per_atom": 30.71, "magnetic_order": "none", "formation_energy_with_spin_orbit_eV_per_atom": -0.191, "band_gap_with_spin_orbit_eV": 0.0, "states_at_fermi_level_with_spin_orbit_per_eV_per_atom": 0.36, "dimensions_of_bonding": 2, "is_polar": false, "nearest_neighbours_Å": {"In–Te": 2.92, "Te–Te": 3.1}, "neighbours": {"In": "6 Te (1 at 2.92, 1 at 2.95 and 4 at 3.10 Å) [InTe₆ octahedron, angles 87 to 93°]", "Te1": "1 In at 2.95 Å and 4 Te at 3.10 Å", "Te2": "5 In (1 at 2.92 and 4 at 3.10 Å) and 1 Te at 3.32 Å", "Te3": "5 Te (4 at 3.10 and 1 at 3.32 Å)"}, "lowest_mixture_of_other_formulas": [{"formula": "In2Te5", "space_group": "I4/m", "share_of_atoms": 0.875, "formation_energy_eV_per_atom": -0.309, "structure_is_by_analogy": true}, {"formula": "Te", "share_of_atoms": 0.125}], "energy_above_that_mixture_meV_per_atom": 79}, "structure": {"cell": {"a": 4.387, "b": 25.621, "c": 4.371}, "sites": [["In", "4c", 0, 0.1896, 0.25], ["Te", "4c", 0, 0.0746, 0.25], ["Te", "4c", 0, 0.3036, 0.25], ["Te", "4c", 0, 0.4332, 0.25]], "relaxed_in": "r²SCAN+rVV10", "before_relaxation": {"source": "a calculated one from the Alexandria database", "space_group": "P2_1/m", "cell": {"a": 4.449, "b": 4.41, "c": 13.235, "beta": 98.01}, "sites": [["In", "2e", 0.1998, 0.25, 0.3812], ["Te", "2e", 0.1073, 0.25, 0.1525], ["Te", "2e", 0.2955, 0.25, 0.6072], ["Te", "2e", 0.3979, 0.25, 0.8609]]}}, "notes_on_the_results": {"notes": ["DFT reaches this structure both by itself and after a learned potential has taken the relaxation's first steps. No distortion of lower symmetry was looked for, except any that an order of spins or orbitals brings, so the crystal may be unstable against one.", "The crystal's relaxation began in space group P2_1/m with 8 atoms in the primitive cell, and ended within 0.03 Å of the higher symmetry of space group Cmcm.", "Through its 6 Te, In shares edges with 8 In, and corners with 4 In (In–Te–In 174°).", "The strongest bonds, judged by their lengths, form layers, and the shortest contact between those is Te–Te at 4.06 Å.", "No lower state came from starting with parallel or opposed spins."]}, "run_times": {"relaxation_and_ground_state": ["The learned potential PET-MAD, first guess at the structure, which DFT may not use (8 atoms): 16 s on 4 vCPUs (Intel Xeon).", "r²SCAN+rVV10 single point, 8 runs: from 10 s (8 atoms, 140 k-points, light settings) to 36 s (8 atoms, 140 k-points, spin-polarised, light settings) on 4 vCPUs, summing to 2.3 min.", "r²SCAN+rVV10 single point, 4 runs (spin-polarised, light settings): from 6 s to 24 s (both of those: 8 atoms, 140 k-points) on 16 vCPUs (AMD EPYC), summing to 49 s.", "r²SCAN+rVV10 single point (16 atoms, 72 k-points, spin-polarised, light settings): 3 s on one H100 GPU.", "r²SCAN+rVV10 relaxation, 2 runs (8 atoms): 5 s (168 k-points, 10 steps) and 5 s (378 k-points, 8 steps) on one H100 GPU.", "r²SCAN+rVV10 relaxation, 3 runs (8 atoms): from 16 s (60 k-points, 4 steps) to 1.9 min (168 k-points, 8 steps) on 4 vCPUs (Intel Xeon), summing to 2.6 min.", "r²SCAN+rVV10 single point with band energies (8 atoms, 196 k-points, bands at 270 k-points): 20 s on 16 vCPUs (Intel Xeon).", "r²SCAN+rVV10 single point with density of states (8 atoms, 98 k-points, 784-point k-mesh for the density of states): 22 s on 4 vCPUs (Intel Xeon 6975P-C).", "r²SCAN+rVV10+SOC single point with density of states (8 atoms, 98 k-points, 784-point k-mesh for the density of states): 4 s on one H100 GPU.", "Together these used 40 vCPU-minutes and 16 s of an H100."]}}